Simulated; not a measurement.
{"formula": "Y2Cr2Si2C", "space_group": "C2/m", "property": "surface energy and work function", "of": {"face": "(0 0 1)", "termination": "Si, with Y at 0.17 Å beneath it as cut"}, "method": {"name": "r²SCAN on a slab", "program": "dft", "known_error": "In our r²SCAN tests on four faces of Fe and Ni, work functions were 0.25 to 1.0 eV too low, and Fe's mean surface energy matched measurement; other magnets' are untested."}, "notes": ["The slab was started in the crystal's magnetic order, and no other was tried at the face.", "The surface stress is rough: in our test on one face of a metal, it went from 0.8 to 1.9 N/m with the mesh and the thickness.", "The moments are sizes, for each element's outermost atoms, however deep those lie. Each is within a sphere whose radius is about 0.4 of its atom's shortest bond, so a change in that bond at the face changes the value by that alone.", "The cut breaks 19.1 Y–Si (3.01 Å) and 4.8 Si–Si (2.49 Å) bonds per nm², for the two new faces together.", "The slab is bare and stoichiometric. A learned potential (PET-OMat) chose its cut and starting positions, from which r²SCAN relaxed it. A reconstruction may have been missed, and no other thickness was tried.", "The remaining notes are on the crystal's structure and ground state.", "r²SCAN can give a metal moments that are too large, or that the real one lacks, and can choose the wrong order."], "structure": {"cell": {"a": 10.726, "b": 3.901, "c": 6.968, "beta": 126.7}, "sites": [["Y", "4i", 0.4315, 0, 0.7061], ["Cr", "4i", 0.2038, 0, 0.0814], ["Si", "4i", 0.1394, 0, 0.6763], ["C", "2a", 0, 0, 0]], "relaxed_in": "r²SCAN", "starting_structure": "a calculated one from the Open Quantum Materials Database", "slab": {"atoms": 28, "thickness_A": 11.2, "surface_cell": {"a": 3.9, "b": 10.73, "gamma": 90.0}}}, "values": {"surface_energy_J_per_m2": 1.45, "work_function_eV": 3.47, "tensile_surface_stress_averaged_over_directions_N_per_m": 1.7, "outer_atoms_move_out_from_slab_middle_A": {"Si": -0.02}, "moment_within_spheres_of_topmost_atoms_μB": {"Cr": 1.86}, "their_moment_within_spheres_in_the_crystal_μB": {"Cr": 1.94}}, "ground_state": {"method": "r²SCAN", "program": "dft", "energy_above_hull_meV_per_atom": 0, "magnetic_order": "antiferromagnetic"}, "run_times": {"this_property": ["The learned potential PET-OMat, first guess at the structure, which DFT may not use (14 atoms): 17 s on 4 vCPUs (Intel Xeon).", "The learned potential PET-OMat, screening and relaxations of candidate slabs, 3 runs (at most 96 atoms): from 27 s (1 face) to 2.1 min (14 faces) on 16 vCPUs, summing to 3.6 min.", "r²SCAN relaxation in a fixed cell, 5 runs (spin-polarised, cell with vacuum): from 47 s (28 atoms, 40 k-points, 5 steps) to 6.1 min (84 atoms, 15 k-points, 7 steps) on 16 vCPUs (AMD EPYC), summing to 13 min.", "r²SCAN single point, 10 runs (spin-polarised): from 43 s (14 atoms, 1,372 k-points) to 3.3 min (84 atoms, 28 k-points, cell with vacuum) on 16 vCPUs, summing to 15 min.", "Together these used 8.6 vCPU-hours.", "These runs were for 5 cuts of its faces together."]}}